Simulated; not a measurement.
{"formula": "Fe2RhPd5", "space_group": "Pbam", "property": "Bader charges", "method": {"name": "r²SCAN, with Bader's analysis of the density", "program": "our DFT code", "known_error": "In our tests on over 100 crystals, our DFT code's and VASP's mean charges of an element differed by 0.01 e in the median, and by about 0.3 e at most, in perchlorates, where our DFT code's match a calculation with all the electrons."}, "notes": ["A Bader charge is not an oxidation state: in a salt it's usually smaller, and in an alloy it also counts how the atoms share the space.", "Our own script averages the atoms' charges, and gives any maximum of the density on a bond between two like atoms of a non-metal or metalloid to those atoms.", "Electrons between the atoms, as in an electride, count as an atom's unless the density has a maximum there.", "The remaining notes are on the crystal's structure and ground state.", "r²SCAN puts the magnetic metals Cr, Fe and Co too low in energy beside many of their compounds, so one that has been made can seem unstable, most of all where that element is among its competing phases.", "r²SCAN can give a metal moments that are too large, or that the real one lacks, and can choose the wrong order."], "caution": "The crystal's structure or ground state is in some doubt; see the notes after the results.", "structure": {"cell": {"a": 5.464, "b": 10.92, "c": 3.824}, "sites": [["Fe", "4g", 0.2397, 0.1221, 0], ["Rh", "2b", 0, 0, 0.5], ["Pd", "2d", 0, 0.5, 0.5], ["Pd", "4g", 0.2458, 0.3757, 0], ["Pd", "4h", 0.0079, 0.7506, 0.5]], "relaxed_in": "r²SCAN", "starting_structure": "a calculated one from the Alexandria database"}, "values": {"mean_charges_e": {"Fe": 0.82, "Rh": -0.23, "Pd": -0.28}, "mean_basin_volumes_Å3": {"Fe": 10.7, "Rh": 15.5, "Pd": 15.5}}, "ground_state": {"method": "r²SCAN", "program": "our DFT code", "energy_above_hull_meV_per_atom": 31, "magnetic_order": "ferromagnetic"}, "notes_on_the_results": {"notes": ["The remaining notes are on the crystal's structure and ground state.", "The ground state leaves out spin–orbit coupling, which is strong on Rh, and can change or remove the moments, and with them the order and any gap."]}, "run_times": {"this_property": ["Our DFT code, r²SCAN single point with Bader charges (16 atoms, 420 k-points, spin-polarised): 1.9 min on 16 vCPUs (Intel Xeon)."]}}